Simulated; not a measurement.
{"formula": "AlPoBr", "space_group": "P2_1/c", "property": "electric field gradients and quadrupole couplings", "method": {"name": "r²SCAN+rVV10", "program": "dft", "known_error": "In our tests on 74 crystals, 83 quadrupole couplings of various elements lay typically 10% from the measured ones, and within 25% four times in five, though small ones can be far off."}, "notes": ["The gradients are for atoms at rest. Vzz is the tensor's principal value of largest size. A coupling is the size of eQVzz/h, for the isotope's tabulated quadrupole moment Q (Stone, IAEA, INDC(NDS)-0833, 2021).", "Spin–orbit coupling is left out, which can move the gradients at and beside Po. In our tests it moved some heavy elements' by next to nothing, and Bi's in Bi₂Se₃ by over half.", "We haven't compared a gradient at Po with measurement, so the known error doesn't cover it.", "The remaining notes are on the crystal's structure and ground state.", "Rough estimates, from structures that learned potentials relaxed, put some other structures of this formula higher, and DFT didn't calculate them.", "Nearly all the compounds of Po from which the hull is built are copies of like elements' compounds, so a missing competing phase is likelier than usual.", "Without spin–orbit coupling, the gap in r²SCAN+rVV10 of a compound of Pb, Bi or Po can be far wider than the real one, as it is in PbTe and Bi₂Te₃.", "With spin–orbit coupling a gap in r²SCAN+rVV10 is usually too narrow, so it needn't be nearer the real one than the gap without."], "caution": "Some of these results are doubtful; see the notes after them.", "values": {"sites": {"Al": {"Vzz_1e21_V_per_m2": -0.72, "asymmetry": 0.92, "isotope": "27Al", "quadrupole_coupling_size_MHz": 2.54, "highest_NQR_line_MHz": 0.68}, "Po": {"Vzz_1e21_V_per_m2": -22.9, "asymmetry": 0.81}, "Br": {"Vzz_1e21_V_per_m2": 27.6, "asymmetry": 0.02, "Vzz_axis": "towards a neighbouring Al", "isotope": "79Br", "quadrupole_coupling_size_MHz": 206, "highest_NQR_line_MHz": 103}}}, "structure": {"cell": {"a": 7.622, "b": 7.354, "c": 8.114, "beta": 117.25}, "sites": [["Al", "4e", 0.0502, 0.1973, 0.4092], ["Po", "4e", 0.1928, 0.6492, 0.9258], ["Br", "4e", 0.328, 0.1337, 0.0868]], "relaxed_in": "r²SCAN+rVV10", "starting_structure": "a guess, made by putting other elements into another crystal's structure, with its cell estimated from like compounds, by learned potentials and a fit to DFT's volumes"}, "ground_state": {"method": "r²SCAN+rVV10", "program": "dft", "energy_above_hull_meV_per_atom": 0, "magnetic_order": "none"}, "notes_on_the_results": {"notes": ["Among the atoms of Br, Vzz lies along 2 different directions.", "By Löwdin's projections, Br's p orbital along the axis of Vzz holds 1.62 electrons, and the two across it 1.89 each on average. These counts move charge from anions to cations, so they compare only between sites with like neighbours, and to about 0.03 electron. In our tests such counts followed large changes of a gradient, but not always those of about 10%.", "Where the asymmetry is near 1, Vzz's sign and axis say little."]}, "run_times": {"this_property": ["r²SCAN+rVV10 single point with electric field gradients (12 atoms, 5×5×5 k-mesh): 15 s on 16 vCPUs (Intel Xeon).", "r²SCAN+rVV10 single point (12 atoms, 5×5×5 k-mesh): 8 s on 16 vCPUs (AMD EPYC).", "Together these used 6.1 vCPU-minutes."]}}